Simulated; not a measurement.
{"material": "amorphous Ta₄₈Ti₂₆W₂₆ oxide", "nominal_atomic_percent": {"O": 71.43, "Ta": 13.71, "Ti": 7.43, "W": 7.43}, "how_its_cells_were_made": "The learned potential PET-MAD-S 1.6 cooled 6 melts of about 102 atoms (starting temperature 3600 to 4300 K) at 80 to 95 K/ps, with its pressure corrected to DFT's, to 45% of their starting temperature, and then to 300 K in a few ps. VASP, in r²SCAN+rVV10 without spin, then relaxed each glass's atoms and volume at 0 K. Springs kept the hot anions from pairing. So fast a quench leaves more disorder than a real glass has, and the composition may really crystallise or unmix.", "cell": "Number 1 of 6. One cell's values scatter about the glass's.", "atoms_in_the_cell": {"O": 72, "Ta": 14, "Ti": 8, "W": 7}, "structure": {"method": "A learned potential's quench, last relaxed in r²SCAN+rVV10 by our DFT code.", "cubic_cell_side_angstrom": 11.144, "positions_angstrom": {"O": [[1.86, 2.25, 7.65], [8.64, 9.52, 7.16], [6.54, 1.81, 9.92], [5.28, 9.77, 0.82], [1.27, 7.63, 10.04], [8.09, 5.12, 6.85], [8.58, 5.86, 2.03], [1.68, 2.11, 2.69], [5.88, 8.85, 6.96], [0.11, 3.26, 9.55], [1.76, 3.49, 4.96], [0.82, 11.04, 7.69], [10.66, 5.93, 5.15], [7.6, 2.51, 2.32], [0.02, 7.75, 3.08], [6.6, 0.2, 2.66], [7.62, 5.07, 10.74], [9.83, 6.5, 10.32], [7.79, 2.65, 6.18], [7.93, 10.15, 9.66], [9.63, 0.69, 7.28], [4.57, 3.57, 5.65], [2.89, 4.48, 7.19], [4.57, 1.46, 1.24], [5.62, 5.89, 6.48], [4.12, 1.23, 7.21], [11.07, 1.72, 5.1], [7.14, 7.89, 8.79], [6.81, 0.4, 7.41], [10.42, 9.2, 9.27], [3.41, 4.0, 1.62], [2.84, 0.97, 4.95], [2.82, 10.96, 2.03], [0.26, 10.24, 0.58], [0.81, 10.75, 3.31], [6.0, 4.86, 2.09], [2.48, 6.36, 2.58], [5.94, 3.18, 7.9], [4.32, 5.48, 4.06], [0.41, 5.48, 8.12], [6.57, 7.49, 0.24], [2.6, 4.03, 10.02], [9.04, 8.5, 0.59], [0.82, 8.37, 7.41], [8.7, 0.95, 4.59], [4.9, 7.37, 2.21], [9.49, 3.6, 3.84], [3.88, 1.59, 9.63], [4.1, 6.11, 0.29], [5.38, 10.56, 9.12], [2.17, 6.47, 5.29], [5.14, 3.62, 10.83], [10.44, 1.5, 2.43], [1.84, 1.67, 0.21], [0.46, 4.7, 2.9], [5.72, 5.53, 8.99], [10.57, 9.59, 5.59], [9.47, 3.14, 0.55], [2.07, 9.06, 4.77], [3.11, 9.91, 7.18], [3.68, 7.17, 7.11], [4.47, 10.22, 3.64], [10.23, 3.48, 6.82], [6.97, 4.51, 4.47], [4.56, 7.95, 9.62], [3.03, 8.6, 0.68], [10.02, 0.79, 10.03], [9.17, 10.07, 3.07], [2.4, 10.4, 9.76], [9.71, 7.11, 7.62], [8.6, 0.16, 0.9], [8.41, 3.23, 9.08]], "Ta": [[1.04, 6.28, 3.7], [5.55, 7.19, 8.12], [7.94, 4.24, 2.96], [6.53, 3.92, 9.66], [1.57, 3.95, 8.53], [8.3, 6.67, 0.36], [3.04, 2.5, 6.03], [0.32, 2.93, 3.64], [10.72, 9.46, 3.79], [3.49, 2.74, 0.17], [9.4, 10.1, 10.83], [8.58, 0.87, 2.66], [9.96, 5.45, 6.76], [3.82, 5.55, 5.89]], "Ti": [[2.36, 8.41, 6.51], [6.67, 4.08, 6.3], [1.62, 9.2, 10.83], [2.66, 10.59, 3.96], [2.54, 0.16, 8.21], [10.65, 9.86, 7.45], [10.89, 7.24, 9.07], [1.15, 0.72, 1.58]], "W": [[7.12, 9.78, 7.96], [4.97, 11.0, 2.04], [4.36, 5.56, 2.22], [9.71, 2.55, 10.11], [9.47, 1.9, 6.04], [5.46, 1.13, 8.66], [4.69, 7.82, 0.32]]}}, "density": {"method": "The volume that VASP's r²SCAN+rVV10 gave after the learned potential's quench.", "known_error": "It was 4% from the measured density (root mean square) in 45 oxide glasses and dense films.", "g_per_cm3": 6.42}, "thermal_conductivity": {"method": "Calculated by the harmonic theory of Allen and Feldman, in r²SCAN+rVV10 without spin, by our plane-wave PAW DFT code. That relaxed the cell's atoms again at its volume, to 0.003 eV/Å, and found its force constants by perturbation theory, at 500 eV and Γ. They were interpolated to 4×4×4 wavevectors, with the long-ranged forces of the Born charges. A mode's diffusivity sums its couplings to the others by the heat flux, and we gave that sum's delta function a Gaussian's standard deviation of 1.1 meV, which is four spacings of the lower half of the modes. The modes have Bose–Einstein statistics, and the structure is frozen at every temperature. Anharmonicity, the long free paths of sound waves, any electrons' heat and a film's interfaces are left out.", "known_error": "It usually reads low, and it failed its check on films. For about 55 bulk oxide glasses at room temperature, it gave a median 0.8 of the measured value, and 0.65 to 1.1 for eight in ten. About a quarter of those were measured as diffusivities, which we multiplied by our own heat capacities. For 19 oxide and nitride films the median was 0.8 too, but that range was 0.5 to 1.6, and it predicted the changes between one laboratory's films no better than assuming none. In–Zn and In–Ga–Zn oxides read 0.45 to 0.75, and no oxide of Hf or Zr could be checked. Other temperatures are nearly unchecked, and the cold values can be much lower still, as Si₃N₄'s was at 100 K.", "at_300_k_w_per_m_k": 0.737, "along_x_y_and_z_at_300_k_w_per_m_k": [0.766, 0.731, 0.714], "by_temperature_w_per_m_k": {"100 K": 0.38, "150 K": 0.518, "200 K": 0.615, "250 K": 0.685, "300 K": 0.737, "400 K": 0.806, "500 K": 0.847, "600 K": 0.873}}, "dielectric_response": {"method": "Perturbation theory in r²SCAN+rVV10 by our DFT code, on a shifted 2×2×2 mesh, with the ions' part from the harmonic modes at Γ. One soft mode can dominate that part in a cell.", "known_error": "These weren't themselves checked against measurements. In 356 oxide cells both constants were a median 2% above those of a method in VASP, whose static constant erred by about 25% against measured oxides. That one was 1.6 to 1.8 times too high for five of nine films with much La or Zr, and only 0.4 to 0.6 of the four highest measured constants, those of Nb₂O₅, SrTa₂O₆, LaLuO₃ and a bismuth borate.", "electronic_dielectric_constant": 4.55, "static_dielectric_constant": 24.3, "mean_born_charges_e": {"O": -2.48, "Ta": 6.57, "Ti": 5.27, "W": 6.37}}, "run_times": ["r²SCAN+rVV10 relaxation, perturbation theory with a field and Allen–Feldman sums in our DFT code (101 atoms): 637 s on 16 vCPUs (AMD EPYC)."]}